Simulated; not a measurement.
{"material": "amorphous HfAl₂O₅", "defect": "interstitial Cl", "method": "These results are calculated by density functional theory, in the hybrid HSE06 unless a key names another functional. The film is modelled by 6 periodic cells, with no surface, which were chosen from 8 for a low energy and a wide gap. First the learned potential PET-MAD-S 1.6 quenched them from the melt at about 70 K/ps, with springs to keep hot anions from pairing. r²SCAN then aged each by keeping whichever of over 100 local disturbances lowered it, and r²SCAN+rVV10 relaxed it to zero stress. Plain r²SCAN then relaxed its atoms once more. Each site is a random hollow of a cell. The film only relaxes about the defect, and isn't melted or annealed with it, so an impurity that was there during growth may be bonded otherwise. The search can move the defect by a bond or more, and to another place at each charge. Our plane-wave PAW DFT code relaxed each charge at fixed volume and spin, first in r²SCAN (500 eV) from distorted starts and from the neighbouring charges' structures, and then in HSE06 (450 eV) from the best of those, at the k-point (¼, ¼, ¼), with Γ too for the band edges. Spin–orbit coupling and zero-point motion are left out. Charged cells have Kumagai and Oba's correction, and vertical levels that of Gake et al., both in our own code, with the film's dielectric constants from perturbation theory in r²SCAN, at Γ in one to three of its cells.", "known_error": "In our tests, mostly on vacancies, H and main-group guests in oxides and nitrides, a site's thermodynamic level in HSE06 moved by 0.05 eV in VASP at the same structures (root mean square), by 0.2 in a cell four times as large, and by 0.2 with 60% more starts, which moved a mean of six sites by 0.1. Most hardly moved, and a few by 1 eV or more. Those starts moved HSE06's vertical levels by 0.4 eV, and formation energies in both HSE06 and r²SCAN by 0.2, apart from two sites in Si₃N₄. Where we compared them, HSE06's gaps of such cells lay from about 1.5 eV under measured ones (SiO₂ and AlN) to about 1 over (Nb₂O₅), so whether a level near an edge is in a real film's gap isn't settled.", "check_against_measurements": "In HSE06, eleven vertical levels in amorphous oxides were 0.9 eV from measured absorption, photoemission and detrapping energies (root mean square), which misses our bar of 0.6, though an absorption also has the attraction that these leave out. The error in a change was 1.2 eV, against 2.1 for predicting none. HSE06's thermodynamic levels in two silicate glasses failed against redox potentials in melts: under 80% of pairs were in order, and changes were worse than predicting none. A melt compensates each charge and these cells don't, and the errors follow the defect's charge, by about 1 eV for each unit.", "definitions": "A level is the Fermi level at which two relaxed charges are equal in energy, whatever barrier lies between them. A vertical level keeps the atoms of its first charge, and has no attraction between electron and hole. Each method's edges are its own highest filled and lowest empty levels of the same cell with nothing added. They can be tail states, and they and the film's own traps can lie on the miscoordinated atoms that a fast quench leaves. U is the level at which a charge gains an electron less that at which it loses one. It is given only at sites where every carrier is on or beside the defect, so its mean needn't be the difference of the mean levels. A carrier counts as spread if under about half of it lies in a sphere of 15 atoms' volume. So small a cell can't hold a shallow, hydrogen-like state. A state with no unpaired electron is spin-restricted. Each method has its own state of each charge, which is the lowest that it found, except that one with a spread carrier has to be 0.7 eV lower to count, and one with a carrier trapped elsewhere 0.5 eV. Charges that weren't tried can be lower, as the film itself can trap further carriers. A bond is any contact within 0.45 Å of the covalent radii's sum that no third atom bridges at over 80°. Formation energies have the Fermi level at the method's own valence edge, and exchange atoms with Cl₂ molecules. They leave out what the glass itself gained, where undoing the defect shows a gain.", "charges_tried": ["+1", "0", "−1"], "sites": 6, "levels": [{"charges": "+1/0", "above_valence_edge_in_hse06_ev": {"mean": 1.79, "standard_deviation": 0.37, "sites": 6}, "below_conduction_edge_in_hse06_ev": {"mean": 3.94, "standard_deviation": 0.41, "sites": 6}, "above_valence_edge_by_site_in_hse06_ev": [1.77, 1.37, 2.05, 1.79, 2.36, 1.42], "above_valence_edge_where_all_carriers_are_on_or_beside_the_defect_in_hse06_ev": {"mean": 1.9, "standard_deviation": 0.4, "sites": 4}, "above_valence_edge_in_r2scan_ev": {"mean": 0.75, "standard_deviation": 0.34, "sites": 6}, "notes_on_hse06": ["At 2 of the 6 sites a carrier lies mainly on the film's atoms beyond the defect's first neighbours at charge 0, in a trap that the film has anyway or that the defect made.", "At 1 of the 6 sites the spin changes on the atoms beside the Cl, and hardly on the Cl itself."]}, {"charges": "0/−1", "above_valence_edge_in_hse06_ev": {"mean": 1.36, "standard_deviation": 0.46, "sites": 6}, "below_conduction_edge_in_hse06_ev": {"mean": 4.37, "standard_deviation": 0.44, "sites": 6}, "above_valence_edge_by_site_in_hse06_ev": [1.25, 1.91, 0.71, 1.24, 1.89, 1.16], "above_valence_edge_where_all_carriers_are_on_or_beside_the_defect_in_hse06_ev": {"mean": 1.25, "standard_deviation": 0.49, "sites": 4}, "above_valence_edge_in_r2scan_ev": {"mean": 0.64, "standard_deviation": 0.42, "sites": 6}, "notes_on_hse06": ["At 2 of the 6 sites a carrier lies mainly on the film's atoms beyond the defect's first neighbours at charge 0, in a trap that the film has anyway or that the defect made.", "At 1 of the 6 sites the spin changes on the atoms beside the Cl, and hardly on the Cl itself."]}, {"charges": "+1/−1", "above_valence_edge_in_hse06_ev": {"mean": 1.58, "standard_deviation": 0.29, "sites": 6}, "below_conduction_edge_in_hse06_ev": {"mean": 4.15, "standard_deviation": 0.3, "sites": 6}, "above_valence_edge_by_site_in_hse06_ev": [1.51, 1.64, 1.38, 1.51, 2.12, 1.29], "above_valence_edge_in_r2scan_ev": {"mean": 0.7, "standard_deviation": 0.29, "sites": 6}}], "vertical_levels": [{"from_charge": "+1", "to_charge": "0", "above_valence_edge_in_hse06_ev": {"mean": 5.42, "standard_deviation": 0.41, "sites": 6}, "below_conduction_edge_in_hse06_ev": {"mean": 0.31, "standard_deviation": 0.24, "sites": 6}, "above_valence_edge_by_site_in_hse06_ev": [5.95, 5.63, 5.59, 4.98, 5.51, 4.87]}, {"from_charge": "0", "to_charge": "+1", "above_valence_edge_in_hse06_ev": {"mean": -0.36, "standard_deviation": 0.23, "sites": 2}, "below_conduction_edge_in_hse06_ev": {"mean": 6.0, "standard_deviation": 0.08, "sites": 2}, "above_valence_edge_by_site_in_hse06_ev": [null, null, null, -0.52, -0.2, null], "notes_on_hse06": ["At 4 of the 6 sites there is no value, as a carrier lay away from the defect, the orbital nearest the gap wasn't the defect's, the changed state wasn't found on it, or a calculation failed. The mean leaves such sites out.", "At 2 of the 6 sites it lies within the valence band."]}, {"from_charge": "0", "to_charge": "−1", "above_valence_edge_in_hse06_ev": {"mean": 3.14, "standard_deviation": 0.72, "sites": 4}, "below_conduction_edge_in_hse06_ev": {"mean": 2.49, "standard_deviation": 0.71, "sites": 4}, "above_valence_edge_by_site_in_hse06_ev": [null, null, 2.34, 3.31, 4.04, 2.87], "notes_on_hse06": ["At 2 of the 6 sites there is no value, as a carrier lay away from the defect, the orbital nearest the gap wasn't the defect's, the changed state wasn't found on it, or a calculation failed. The mean leaves such sites out."]}, {"from_charge": "−1", "to_charge": "0", "above_valence_edge_in_hse06_ev": {"mean": 0.23, "sites": 1}, "below_conduction_edge_in_hse06_ev": {"mean": 5.51, "sites": 1}, "above_valence_edge_by_site_in_hse06_ev": [null, null, null, null, 0.23, null], "notes_on_hse06": ["At 5 of the 6 sites there is no value, as a carrier lay away from the defect, the orbital nearest the gap wasn't the defect's, the changed state wasn't found on it, or a calculation failed. The mean leaves such sites out."]}], "u_by_charge_in_hse06_ev": {"0": {"mean": -0.65, "standard_deviation": 0.47, "sites": 4}}, "states_in_hse06": [{"charge": "+1", "sites_by_where_its_carriers_lie": {"on or beside the defect": 6}, "sites_where_it_is_the_lowest_of_the_charges_tried_somewhere_in_the_gap": 6, "sites_by_unpaired_electrons": {"0": 6}, "sites_with_a_new_bond_between_anions": {"Cl–O": 6}, "bonds_of_the_added_Cl": {"O": {"mean_number": 1.0, "mean_length_angstrom": 1.68}, "Hf": {"mean_number": 0.3, "mean_length_angstrom": 2.61}, "Al": {"mean_number": 0.2, "mean_length_angstrom": 2.42}}, "formation_energy_in_hse06_ev": {"mean": 0.0, "standard_deviation": 0.64, "sites": 6}, "formation_energy_in_r2scan_ev": {"mean": 0.61, "standard_deviation": 0.65, "sites": 6}}, {"charge": "0", "sites_by_where_its_carriers_lie": {"on or beside the defect": 4, "some trapped elsewhere in the film": 2}, "sites_where_it_is_the_lowest_of_the_charges_tried_somewhere_in_the_gap": 1, "sites_by_unpaired_electrons": {"1": 6}, "sites_by_element_with_most_spin": {"O": 5, "Cl": 1}, "the_guests_spin_and_bonds_are_of": "the 4 of these sites with no carrier elsewhere", "spin_on_the_added_Cl_where_the_state_has_unpaired_electrons": {"mean": 0.32, "standard_deviation": 0.16, "sites": 4}, "bonds_of_the_added_Cl": {"Al": {"mean_number": 0.8, "mean_length_angstrom": 2.47}, "Hf": {"mean_number": 0.8, "mean_length_angstrom": 2.7}}, "formation_energy_in_hse06_ev": {"mean": 1.8, "standard_deviation": 0.71, "sites": 6}, "formation_energy_in_r2scan_ev": {"mean": 1.37, "standard_deviation": 0.69, "sites": 6}}, {"charge": "−1", "sites_where_it_is_the_lowest_of_the_charges_tried_somewhere_in_the_gap": 6, "sites_by_unpaired_electrons": {"0": 6}, "bonds_of_the_added_Cl": {"Al": {"mean_number": 1.2, "mean_length_angstrom": 2.41}, "Hf": {"mean_number": 1.2, "mean_length_angstrom": 2.71}}, "formation_energy_in_hse06_ev": {"mean": 3.16, "standard_deviation": 0.45, "sites": 6}, "formation_energy_in_r2scan_ev": {"mean": 2.01, "standard_deviation": 0.46, "sites": 6}}], "film": {"cells": 6, "atoms_in_a_cell": {"Al": 28, "Hf": 14, "O": 70}, "atoms_of_all_its_cells_by_number_of_bonds_in_r2scan": {"Al": {"4": 67, "5": 84, "6": 17}, "Hf": {"5": 4, "6": 35, "7": 39, "8": 6}, "O": {"2": 12, "3": 315, "4": 93}}, "density_in_r2scan_rvv10_g_per_cm3": 5.79, "static_dielectric_constant_in_r2scan": 13.41, "electronic_dielectric_constant_in_r2scan": 3.41, "gap_in_hse06_ev": 5.73, "gap_in_r2scan_ev": 4.59, "cells_found_to_trap_one_hole_stably_with_nothing_added_in_hse06": "6 of 6", "level_of_that_hole_above_valence_edge_in_hse06_ev": {"mean": 0.83, "standard_deviation": 0.22, "sites": 6}, "cells_found_to_trap_one_electron_stably_with_nothing_added_in_hse06": "6 of 6", "level_of_that_electron_above_valence_edge_in_hse06_ev": {"mean": 5.22, "standard_deviation": 0.3, "sites": 6}}, "run_times": ["a batch of r²SCAN relaxations in our DFT code, 96 runs (112 to 113 atoms): 14 to 1,508 s each on 16 vCPUs (AMD EPYC).", "a batch of r²SCAN single points in our DFT code, 6 runs (112 atoms): 10 to 14 s each on 16 vCPUs (AMD EPYC).", "a batch of HSE06 relaxations in our DFT code, 31 runs (2 to 113 atoms): 10 to 1,293 s each on 16 vCPUs (AMD EPYC).", "a batch of HSE06 single points in our DFT code, 12 runs (112 to 113 atoms): 27 to 696 s each on 16 vCPUs (AMD EPYC)."]}